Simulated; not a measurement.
{"formula": "Cu3Sn", "space_group": "P6_3/mmc", "property": "dilute substitutional solute", "of": {"solute": "Ca"}, "method": {"name": "r²SCAN supercell, relaxed in a fixed cell and corrected for its strain", "program": "dft", "known_error": "In pure non-magnetic metals, plain r²SCAN missed 22 measured heats of solution by 0.13 eV on average and up to 0.5, 32 changes of volume by 0.6 Å³ and up to 3.8, with transition metals' the worst, and 18 bindings with a vacancy by 0.07 eV and up to 0.2, and all three heats at saturation were 0.3 to 0.7 eV too high; no compound was checked."}, "notes": ["One atom of Ca took the place of one of Sn or Cu in a supercell of 48 atoms that repeats every 9.5 Å, and the atoms were relaxed in the fixed cell. Each of two unlike sites was calculated.", "The values leave out spin–orbit coupling.", "The remaining notes are on the crystal's structure and ground state.", "r²SCAN puts grey tin, the reference for Sn, about 0.1 eV per atom too far below white tin, the metal (against the real difference in Mehl et al., arXiv:2010.07168). So a metal's formation energy can be about 0.1 eV too high for each Sn atom, as our fit to measured intermetallics also finds, with a wide scatter. That changes its energy above the hull only where elemental Sn is a competing phase."], "values": {"replaces": "Sn", "heat_of_solution_from_its_element_eV": -0.14, "chemical_potential_of_the_replaced_atom_for_that_heat_from_its_element_eV": 0.0, "heat_of_solution_at_saturation_eV": 1.55, "change_of_volume_Å3_per_solute_atom": 9.3}, "structure": {"cell": {"a": 5.512, "c": 4.27}, "sites": [["Cu", "6h", 0.8446, 0.6892, 0.25], ["Sn", "2c", "1/3", "2/3", 0.25]], "relaxed_in": "r²SCAN", "starting_structure": "a calculated one from the Materials Project"}, "ground_state": {"method": "r²SCAN", "program": "dft", "energy_above_hull_meV_per_atom": 26, "magnetic_order": "none"}, "notes_on_the_results": {"notes": ["Its heat of solution on Sn is −0.14 eV, counted from fcc Ca (space group Fm-3m), so dissolving it gives off heat. By these energies the host lies above a mixture of other phases, and so can't grow in equilibrium. The conditions that those would set stand in for its growth, with a chemical potential, counted from the element at 0 K, of 0.00 eV for Sn. The heat would be 0.62 eV on Cu. At saturation the heat on Sn is 1.55 eV, with chemical potentials, counted from the elements at 0 K, of −1.69 eV for Ca and 0.00 eV for Sn, in equilibrium with elemental Cu, elemental Sn and solid CaCu₂Sn₂ from the Materials Project. The higher the heat at saturation, the less dissolves. The host lies 26 meV per atom above its competing phases of other formulas, and is taken as level with them for the chemical potentials, which is a convention: setting them by the host and some of those phases could move a heat by many times that much.", "With the Ca on Sn, relaxing moves the nearest atoms: 12 Cu by 0.10 to 0.26 Å outwards. The Ca stays on the site, and as nearest neighbours has 12 Cu at 2.87 to 2.98 Å. By the cell's stress and the host's bulk modulus, each atom of Ca would swell the crystal by 9.3 Å³, or 66% of a mean atom's volume. For the fixed cell's strain, 0.03 eV has been taken off its energy there. For a large misfit, larger cells changed the heats by up to 0.2 eV in our three tests, and may change them by more. This state has no moments, and no run started with one on the solute.", "On Cu the Ca would change the volume by +18.7 Å³, and has 10 Cu at 2.72 to 3.26 Å and 4 Sn at 2.95 Å.", "No site between the atoms was calculated. Each cell was relaxed again after the Ca had been pushed 0.3 Å off its place, so that no symmetry could hold it. That gained no more than 0.02 eV. A lower form may still have been missed. Zero-point motion and the entropy of vibrations are left out."]}, "run_times": {"this_property": ["Choice of a supercell: 2 s on 16 vCPUs (Intel Xeon).", "r²SCAN single point, 3 runs (8 atoms, 1,296 k-points): 19 to 21 s each on 4 vCPUs (AMD EPYC), summing to 59 s.", "r²SCAN single point, 4 runs (48 atoms): from 58 s (3×3×3 k-mesh, spin-polarised) to 4.6 min (6×6×6 k-mesh) on 16 vCPUs (AMD EPYC), summing to 9.3 min.", "r²SCAN relaxation in a fixed cell, 6 runs (48 atoms, 3×3×3 k-mesh): from 50 s (4 steps) to 1.7 min (5 steps) on 16 vCPUs (AMD EPYC), summing to 7.4 min.", "Together these used 4.5 vCPU-hours.", "Its runs, timed or not, include those on the perfect crystal, but not any shared ones behind its elements' energies and its competing phases."]}}